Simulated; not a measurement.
{"formula": "Hf4C3", "space_group": "R-3m", "property": "shifts of the vibrations at Γ with pressure", "method": {"name": "harmonic modes at Γ, from force constants by perturbation theory in r²SCAN, in cells with 2% less and more volume, with the shape and atoms relaxed", "program": "The DFT code, with our own scripts for the modes and their slopes", "known_error": "In our only test on a metal, Sb, the slope was nearly twice the measured one, while in 14 insulators without moments, half of 62 measured slopes, all under 10 cm⁻¹ per GPa, were met within 0.4."}, "notes": ["A Grüneisen parameter is −d ln ν/d ln V, and a slope is that times the frequency over the bulk modulus, both at zero pressure and 0 K.", "In our tests, two codes' Grüneisen parameters differed by up to 0.15 for lines above 170 cm⁻¹, and mostly by up to 0.4 for those from 90 to 150, and none under 90 was compared. For a line near 90 cm⁻¹ that pressure softens fast, they were −5.9 and −4.4.", "In our tests on 20 non-magnetic metals in r²SCAN, 1.5 times the k-points along each axis changed the highest line's Grüneisen parameter by 3% or less in 18, and by 10 and 14% in the other two.", "The k-points can move a metal's low modes far: in our tests a denser mesh raised one by half in one metal, and made a large imaginary one real in another.", "The values leave out spin–orbit coupling."], "caution": "Some of these results are doubtful; see the notes after them.", "values": {"highest_mode_slope_cm-1_per_GPa": 3.7, "highest_mode_gruneisen_parameter": 1.05, "least_gruneisen_parameter_of_modes_from_50_cm-1": 1.03, "modes": [{"frequency_cm-1": 67, "symmetry": "Eg", "allowed_in": "Raman", "gruneisen_parameter": 3.8, "slope_cm-1_per_GPa": 1.4, "kinetic_energy_and_motion": "Hf 97%"}, {"frequency_cm-1": 111, "symmetry": "Eu", "allowed_in": "infrared", "gruneisen_parameter": 1.3, "slope_cm-1_per_GPa": 0.8, "kinetic_energy_and_motion": "Hf 99%"}, {"frequency_cm-1": 124, "symmetry": "A1g", "allowed_in": "Raman", "gruneisen_parameter": 2.2, "slope_cm-1_per_GPa": 1.5, "kinetic_energy_and_motion": "Hf 99%"}, {"frequency_cm-1": 138, "symmetry": "Eg", "allowed_in": "Raman", "gruneisen_parameter": 1.5, "slope_cm-1_per_GPa": 1.1, "kinetic_energy_and_motion": "Hf 100%"}, {"frequency_cm-1": 164, "symmetry": "A2u", "allowed_in": "infrared", "gruneisen_parameter": 1.3, "slope_cm-1_per_GPa": 1.2, "kinetic_energy_and_motion": "Hf 99%"}, {"frequency_cm-1": 228, "symmetry": "A1g", "allowed_in": "Raman", "gruneisen_parameter": 1.09, "slope_cm-1_per_GPa": 1.4, "kinetic_energy_and_motion": "Hf 100%"}, {"frequency_cm-1": 439, "symmetry": "A2u", "allowed_in": "infrared", "gruneisen_parameter": 1.21, "slope_cm-1_per_GPa": 2.9, "kinetic_energy_and_motion": "C 95%; stretches Hf–C"}, {"frequency_cm-1": 525, "symmetry": "Eu", "allowed_in": "infrared", "gruneisen_parameter": 1.03, "slope_cm-1_per_GPa": 3.0, "kinetic_energy_and_motion": "C 95%; stretches Hf–C"}, {"frequency_cm-1": 528, "symmetry": "Eg", "allowed_in": "Raman", "gruneisen_parameter": 1.06, "slope_cm-1_per_GPa": 3.1, "kinetic_energy_and_motion": "C 97%; stretches Hf–C"}, {"frequency_cm-1": 552, "symmetry": "A1g", "allowed_in": "Raman", "gruneisen_parameter": 1.26, "slope_cm-1_per_GPa": 3.8, "kinetic_energy_and_motion": "C 99%; stretches Hf–C"}, {"frequency_cm-1": 577, "symmetry": "Eu", "allowed_in": "infrared", "gruneisen_parameter": 1.04, "slope_cm-1_per_GPa": 3.3, "kinetic_energy_and_motion": "C 99%; stretches Hf–C"}, {"frequency_cm-1": 651, "symmetry": "A2u", "allowed_in": "infrared", "gruneisen_parameter": 1.05, "slope_cm-1_per_GPa": 3.7, "kinetic_energy_and_motion": "C 99%; stretches Hf–C"}], "bulk_modulus_GPa": 182, "percent_change_of_axes_for_1_percent_of_volume": {"a": 0.31, "c": 0.38}}, "structure": {"cell": {"a": 3.29, "c": 31.862}, "sites": [["Hf", "6c", 0, 0, 0.1226], ["Hf", "6c", 0, 0, 0.2926], ["C", "3a", 0, 0, 0], ["C", "6c", 0, 0, 0.4189]], "relaxed_in": "r²SCAN", "starting_structure": "a calculated one from the Open Quantum Materials Database"}, "ground_state": {"method": "r²SCAN", "program": "dft", "energy_above_hull_meV_per_atom": 36, "magnetic_order": "none"}, "notes_on_the_results": {"notes": ["If it's really a metal, free electrons largely hide the infrared lines.", "A separate calculation of its harmonic spectrum, by frozen waves, found no imaginary mode at its own wavevectors."]}, "run_times": {"this_property": ["r²SCAN relaxation in a fixed cell, 5 runs (7 atoms, 1,024 k-points): from 8 s (1 step) to 25 s (5 steps) on 16 vCPUs (AMD EPYC), summing to 70 s.", "r²SCAN DFPT Γ-point phonons with their ground state, 3 runs (7 atoms, 1,024 k-points): 16 to 25 min each on 16 vCPUs (AMD EPYC), summing to 57 min.", "Together these used 16 vCPU-hours."]}}